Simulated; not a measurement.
{"formula": "LaAg(SO4)2", "space_group": "P-1", "property": "quasiparticle band gap", "method": {"name": "G₀W₀ from r²SCAN with the DFT code's correction for the incomplete basis and the self-energy's off-diagonal terms, without phonons or spin–orbit coupling, but for the values that name the coupling", "program": "The DFT code, with the basis correction and the off-diagonal terms from", "known_error": "In our tests on 29 compounds of Ag, G₀W₀ from r²SCAN with the basis correction and the self-energy's diagonal alone missed 16 measured band gaps by 0.2 eV on average (by 7% in the median) and by 0.4 at worst, and was too wide in 4 and too narrow in 12. It lay from 0.27 eV below to 0.70 eV above the 13 measured optical gaps, which excitons can lower, and differed from them by 9% in the median. Spin–orbit coupling was included in those tests."}, "notes": ["The quasiparticles' weights and the gaps between the same states are interpolated between the mesh's points, where other states can leak into them, and so are only rough.", "For the gap with spin–orbit coupling, each band edge is moved as the coupling moves it in r²SCAN.", "G₀W₀'s conduction bottom may be another state than r²SCAN's. So any part of the coupling's effect that comes from lowering that bottom, and not from raising the valence top, may not apply.", "Excitons absorb light below this gap: by some tens of meV in a covalent semiconductor, by up to several tenths of an eV in an oxide, and by 1 to 4 eV where molecular ions or separate groups, such as NO₂⁻ or VO₄³⁻, hold them.", "Coordinates of k are in the reciprocal axes of the conventional cell."], "values": {"band_gap_eV": 7.4, "gap_type": "indirect", "valence_top_at": "zone-boundary point k = (0.5, 0, 0.5)", "conduction_bottom_at": "Γ", "least_direct_gap_eV": 7.49, "least_direct_gap_at": "Γ", "numerical_error_eV": 0.28, "quasiparticle_weight_at_valence_top": 0.8, "quasiparticle_weight_at_conduction_bottom": 0.85, "gap_between_the_same_states_in_r²SCAN_eV": 4.52, "gap_between_the_same_states_with_bare_exchange_eV": 15.7, "band_gap_with_spin_orbit_eV": 7.25, "least_direct_gap_with_spin_orbit_eV": 7.34}, "structure": {"cell": {"a": 6.503, "b": 6.774, "c": 7.147, "alpha": 87.03, "beta": 88.68, "gamma": 78.06}, "sites": [["Ag", "2i", 0.0825, 0.2183, 0.1524], ["La", "2i", 0.3773, 0.2709, 0.6773], ["S", "2i", 0.1229, 0.7016, 0.3374], ["S", "2i", 0.4011, 0.798, 0.8208], ["O", "2i", 0.013, 0.6207, 0.1882], ["O", "2i", 0.0375, 0.2319, 0.5164], ["O", "2i", 0.226, 0.866, 0.2658], ["O", "2i", 0.2378, 0.9771, 0.8641], ["O", "2i", 0.3002, 0.5427, 0.4126], ["O", "2i", 0.3032, 0.6243, 0.7946], ["O", "2i", 0.4395, 0.253, 0.0311], ["O", "2i", 0.4953, 0.1404, 0.3561]], "relaxed_in": "r²SCAN", "starting_structure": "a guess, made by putting other elements into another crystal's structure, and relaxing or resizing it with learned potentials"}, "ground_state": {"method": "r²SCAN", "program": "dft", "energy_above_hull_meV_per_atom": 0, "band_gap_eV": 4.12, "magnetic_order": "none"}, "notes_on_the_results": {"notes": ["In r²SCAN the conduction-band bottom lies elsewhere, at the zone-boundary point k = (0.5, 0, 0.5). G₀W₀ puts the band there 1.00 eV above its own bottom.", "G₀W₀ changes the order of the bands at the bottom's k-point: another state there starts 0.38 eV lower in r²SCAN, but G₀W₀ lifts it further.", "On 16 k-points, with the screening and the empty bands cut off at 100 eV, G₀W₀'s gap is an unconverged 6.93 eV between the two states that form the edges with the basis correction, but before the bands mix. Extrapolating the mesh, from 8 and 16 points, changes that by +0.01 eV. The DFT code's own correction for the incomplete basis, taken from two further runs on that finer mesh, one without it and one with it and with the program's own choice of bands and screening cutoff, changes it by +0.68 eV. The self-energy's off-diagonal terms, which let the bands mix, are from one more run on that mesh, with more bands, and change the gap by −0.23 eV. An edge lies between the mesh's points, where the correction is interpolated. The numerical error is about ±0.28 eV, mostly from the basis. The basis's share of that error isn't measured for this crystal, but is taken as 40% of the correction, and at least 0.25 eV. That of the mixing is taken as 1% of the gap.", "r²SCAN can mix the empty f levels of La with the d levels, which the off-diagonal terms can undo.", "The weights Z, the gaps between the same states and any remark on the bands' order are for the states before they mix.", "The compact d and f levels of Ag and La converge very slowly with the basis in GW, so where they form a band edge, the gap rests on the DFT code's correction for that basis, and may be off by a few tenths of an eV.", "The quasiparticle equation is linearised, but for the off-diagonal terms' effect, which is the difference between its roots with and without them. The weights Z are from the runs without the basis correction.", "The DFT code gives the quasiparticle levels and their correction for the basis, and our own scripts extrapolate them in k-points and interpolate them onto a denser mesh of k-points."]}, "run_times": {"this_property": ["G₀W₀@r²SCAN quasiparticle energies with their ground state (24 atoms, 8 k-points, 788 bands, 100 eV screening cutoff): 98 s on 4 vCPUs (Intel Xeon).", "G₀W₀@r²SCAN quasiparticle energies with their ground state (24 atoms, 16 k-points, 788 bands, 100 eV screening cutoff): 22 s on 16 vCPUs (AMD EPYC).", "r²SCAN single point with band energies (24 atoms, 36 k-points, bands at 7 k-points): 15 s on 16 vCPUs (Intel Xeon).", "r²SCAN single point with band energies (24 atoms, 36 k-points, bands at 2 k-points): 32 s on 4 vCPUs (Intel Xeon).", "G₀W₀@r²SCAN quasiparticle energies without the basis correction, with their ground state (24 atoms, 16 k-points, 788 bands, 100 eV screening cutoff): 76 s on 4 vCPUs (Intel Xeon).", "G₀W₀@r²SCAN quasiparticle energies with the basis correction, with their ground state (24 atoms, 16 k-points, 542 bands, 101 eV screening cutoff): 78 s on 4 vCPUs (Intel Xeon).", "G₀W₀@r²SCAN quasiparticle energies with the basis correction and off-diagonal terms, with their ground state (24 atoms, 16 k-points, 680 bands, 101 eV screening cutoff): 12 min on 4 vCPUs (Intel Xeon).", "r²SCAN+SOC single point with band energies (24 atoms, 36 k-points, with a search for the band edges over many further k-points): 34 s on 16 vCPUs (Intel Xeon).", "Together these used 84 vCPU-minutes."]}}